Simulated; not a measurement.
{"formula": "La3MgAlS7", "space_group": "P6_3", "property": "point defect", "of": {"defect": "Li on Mg's site"}, "method": {"name": "DD-RSH-CAM supercell at one k-point, with the atoms held where r²SCAN left them after a search in PBEsol, and corrected for its size", "program": "VASP 6.6.1, with our DFT code for the band gap and the permittivities, and pydefect 0.10.1 for the correction", "known_error": "Four deep acceptors' levels were 0.4 to 1.2 eV deeper than measured."}, "notes": ["Charges from +1 to −1 were calculated, in a supercell of 48 atoms whose images lie 10.3 Å apart. There, at one mean-value k-point, away from Γ, VASP relaxed nine defect structures with PBEsol, and then, with r²SCAN, the best at each charge that the defect held. A relaxation stops, often at its first step in the second functional, once it is predicted to gain under 4 meV more in the first or 8 meV in the second, and that gain is counted. One that runs out of steps may have up to 50 meV left. The size correction (after Kumagai and Oba) uses a static permittivity of 15.4 to 20.0 by axis.", "This Li has no valence electron left to give once the defect's charge is −1, so at +1 the further holes are on the host's atoms. Only the nearest neighbours are listed, so longer bonds may be left out.", "The remaining notes are on the crystal's structure and ground state.", "The gap in r²SCAN is typically 20 to 30% too narrow, by our tests."], "caution": "Some of these results are doubtful; see the notes after them.", "values": {"host_band_gap_eV": 3.75, "stable_charges": [1, -1], "further_charges_may_be_stable": true, "transition_levels": [{"charges": "+1/-1", "above_valence_band_eV": 0.54, "below_conduction_band_eV": 3.21}]}, "structure": {"cell": {"a": 10.251, "c": 6.116}, "sites": [["La", "6c", 0.1396, 0.376, 0], ["Mg", "2a", 0, 0, 0.2909], ["Al", "2b", "1/3", "2/3", 0.4201], ["S", "2b", "1/3", "2/3", 0.7834], ["S", "6c", 0.0886, 0.234, 0.5473], ["S", "6c", 0.1031, 0.5833, 0.2743]], "relaxed_in": "r²SCAN", "starting_structure": "a calculated one from the Materials Project"}, "ground_state": {"method": "r²SCAN", "program": "our DFT code", "energy_above_hull_meV_per_atom": 0, "magnetic_order": "none"}, "notes_on_the_results": {"notes": ["VASP then ran DD-RSH-CAM on three of the defect's structures and on the perfect cell, with the atoms held. Those are the states that were stable in r²SCAN or might become so, and the hybrid hasn't tested any other charge. The valence-band top is the perfect cell's highest level, moved by r²SCAN's step from its k-point to the true top, and the gap of 3.7 eV is DD-RSH-CAM's by our DFT code. DD-RSH-CAM's share of exact exchange falls from 100% at short range to 17% at long range, which is the inverse of the crystal's electronic permittivity, and is half way between at 0.4 Å.", "As the Fermi level rises through the gap, the defect's charge goes from +1 to −1. (+1/−1) lies 0.54 eV above the valence-band top and 3.21 eV below the conduction-band bottom. It takes more than one electron at once (negative U), and there the charge 0 lies 0.21 eV higher.", "Counting from the valence-band top, the study from r²SCAN's energies, in HSE06's gap of 3.4 eV, has (0/−1) at 0.38 eV. That puts (0/−1) 2.99 eV below HSE06's conduction-band bottom. That study's energy at a charge of 0 isn't plain r²SCAN's, whose self-interaction tends to spread a carrier. The trapped hole's energy is taken from its orbital, as calculated in the same structure without that carrier.", "At a charge of −1, it has 6 S at 2.58 to 2.68 Å and 2 Mg at 2.98 to 3.01 Å, where Mg had 6 S at 2.57 to 2.62 Å and 2 Mg at 3.06 Å. At a charge of +1, it has 6 S at 2.39 to 2.80 Å and 1 Mg at 2.75 Å, where Mg had 6 S at 2.57 to 2.62 Å and 2 Mg at 3.06 Å (of which 1 Mg is now 3.54 Å away), and lies 0.4 Å off the site, and 2 S atoms have moved 0.8 Å towards the defect's site, and two S have formed a bond of 2.14 Å.", "With self-interaction taken out, the study in r²SCAN traps a hole 0.38 eV from the valence-band top, at a charge of 0. Methods can differ by half an eV or more on such a carrier, even on one structure.", "Much of the conduction-band bottom lies on La, whose 4f levels r²SCAN misplaces, so the defect's levels are less sure than usual.", "No starting structure put a second hole into the first one's distortion, so a state with two may lie lower than any here, which would deepen its level or add one."]}, "run_times": {"this_property": ["Our DFT code, r²SCAN DFPT permittivity and Born charges with their ground state (24 atoms, 36 k-points, further k-points of its own for the field's response): 21 s on 16 vCPUs (AMD EPYC).", "Our DFT code, RPA@r²SCAN dielectric matrix at one q-point with its ground state (24 atoms, 2 k-points, 2,322 empty bands, 100 eV screening cutoff): 2.9 min on 16 vCPUs (Intel Xeon).", "Our DFT code, DD-RSH-CAM single point (24 atoms, 36 k-points): 3.2 min on 32 vCPUs (Intel Xeon).", "Our DFT code, DD-RSH-CAM's screened stand-in single point with band energies (24 atoms, 36 k-points, bands at 1 k-point): 2.7 min on 32 vCPUs (Intel Xeon).", "Our DFT code, r²SCAN single point (24 atoms, 36 k-points): 25 s on 4 vCPUs (Intel Xeon).", "Our DFT code, HSE06 single point with band energies (24 atoms, 36 k-points, bands at 1 k-point): 2.5 min on 32 vCPUs (Intel Xeon).", "Our DFT code, r²SCAN single point with band energies (24 atoms, 45 k-points, bands at 4 k-points): 27 s on 4 vCPUs (Intel Xeon).", "Our DFT code, r²SCAN DFPT Γ-point phonons, permittivity and Born charges with their ground state (24 atoms, 36 k-points, further k-points of its own for the field's response): 2.2 min on 16 vCPUs (AMD EPYC).", "pydefect, finite-size charge corrections, 17 runs: 2 to 3 s each on 4 vCPUs, summing to 40 s.", "Its runs, timed or not, include those on the perfect crystal, and the semilocal search for the defect's structures."]}}